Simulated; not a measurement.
{"formula": "PbS", "space_group": "Fm-3m", "property": "a dopant's or impurity's charge states, levels and formation energy", "of": {"defect": "interstitial Ar"}, "series": ["Guests between the atoms in PbS (Fm-3m)", "Ar between the atoms in different crystals"], "results": {"r²SCAN+rVV10": {"method": {"name": "r²SCAN+rVV10 supercell at one k-point, searched from several starting structures in PBEsol, corrected for its size, and set against HSE06's band edges, with the energies of the states that are stable or nearly so from a larger supercell of 128 atoms at four k-points", "program": "VASP 6.6.1 for the supercells and the alignment of the band edges, and our DFT code for the host's permittivities, gap in HSE06 and competing phases, with our own scripts for the search, the relaxations and the size correction", "known_error": "As it's run here, against 10 measured levels of interstitials (all in Si or Ge), this method was 0.08 eV off on average, or 7% of the gap (18% at worst), where guessing mid-gap is 27% off. Any that it didn't find in the gap (2) count as at its edge. That passed our mark. For impurities of all sorts it missed our pass mark in Ge, since it lacked over a fifth of the levels and it often mistook the change from one guest to another: 29 levels were 24% of the gap off on average, and mostly too high. The tests of the method as it's run here weren't blind: the calculation, and our rules for which values count, were refined after results on those cases had been seen, though nothing was fitted to them. Formation energies were checked only for 8 interstitial 3d metals in Si, and were 0.43 eV (16%) from measured ones on average, and mostly too low.", "formation_energies": "They are VASP's, all lowered by 0.07 eV, which is our DFT code's difference from it on single points at a charge of 0, each with its own elements. That is because VASP's PAW files here are lighter."}, "values": {"host_band_gap_in_HSE06_eV": 0.8, "stable_charges": [0], "transition_levels": [], "formation_energy_with_fermi_level_at_valence_band_top_eV": {"0": 3.14}, "formation_energy_with_fermi_level_in_mid_gap_eV": 3.14, "growth_for_these_energies": {"favours_the_defect": "most", "chemical_potentials_from_elements_at_0_K_eV": {"Ar": 0.0}, "in_equilibrium_with": ["elemental Ar"]}}, "bader_charges": {"method": "Bader's partition of r²SCAN+rVV10's density in our DFT code, on VASP's structures and spins, in units of e. They are usually much smaller than formal charges.", "by_the_cell's_charge": {"0": {"guest": -0.09, "nearest_neighbours": [{"element": "Pb", "count": 4, "mean_charge": 1.04, "in_the_perfect_crystal": 1.06}, {"element": "S", "count": 4, "mean_charge": -1.04, "in_the_perfect_crystal": -1.06}]}}}, "second_code": {"method": "Our DFT code repeated the stable states in r²SCAN+rVV10 as single points on VASP's structures and spins, with its own PAW files and its own energies of the elements. It then searched each for a lower electronic state, with the spin free and the atoms held. The structures, the band edges, any change in a larger supercell and any hydrogen-like estimate are taken from the first calculation, so those aren't checked.", "formation_energy_from_the_elements_in_mid_gap": {"VASP_eV": 3.22, "dft_eV": 3.14, "difference_as_percent": -2.3}, "search_by_charge": {"0": "It found no state more than 0.05 eV lower."}}}, "HSE06": {"method": {"name": "HSE06 supercell at one k-point, with the atoms relaxed from where r²SCAN+rVV10 left them after a search in PBEsol, and corrected for its size, with r²SCAN+rVV10's changes of energy in a larger supercell of 128 atoms at four k-points", "program": "Our DFT code, after the semilocal runs in VASP 6.6.1, with our own scripts for the search, the relaxations and the size correction", "known_error": "As it's run here, against 9 measured levels of interstitials (all in Si or Ge), this method was 0.13 eV off on average, or 12% of the gap (28% at worst), where guessing mid-gap is 26% off. Any that it didn't find in the gap (2) count as at its edge. That missed our pass mark, since it lacked over a fifth of the levels. It gave no value for 1 more. For impurities of all sorts it missed our pass mark in Ge, since it lacked over a fifth of the levels and it often mistook the change from one guest to another: 30 levels were 24% of the gap off on average, and mostly too high. The tests of the method as it's run here weren't blind: the calculation, and our rules for which values count, were refined after results on those cases had been seen, though nothing was fitted to them."}, "values": {"host_band_gap_eV": 0.8, "stable_charges": [0], "transition_levels": []}}, "DD-RSH-CAM": {"method": {"name": "DD-RSH-CAM supercell at one k-point, with the atoms relaxed from where r²SCAN+rVV10 left them after a search in PBEsol, and corrected for its size, with r²SCAN+rVV10's changes of energy in a larger supercell of 128 atoms at four k-points", "program": "Our DFT code, after the semilocal runs in VASP 6.6.1, with our own scripts for the search, the relaxations and the size correction", "known_error": "As it's run here, against 9 measured levels of interstitials (all in Si or Ge), this method was 0.23 eV off on average, or 20% of the gap (54% at worst), and mostly too high, where guessing mid-gap is 26% off. Any that it didn't find in the gap (2) count as at its edge. That missed our pass mark, since it lacked over a fifth of the levels. It gave no value for 1 more. For impurities of all sorts it missed our pass mark in Ge, since it lacked over a fifth of the levels and it often mistook the change from one guest to another: 30 levels were 23% of the gap off on average, and mostly too high. The tests of the method as it's run here weren't blind: the calculation, and our rules for which values count, were refined after results on those cases had been seen, though nothing was fitted to them."}, "values": {"host_band_gap_eV": 0.59, "stable_charges": [0], "transition_levels": []}}}, "agreement": "The functionals r²SCAN+rVV10, HSE06 and DD-RSH-CAM agree that this defect stays neutral, with no donor or acceptor level. These results aren't independent: the hybrids start from r²SCAN+rVV10's structures and spins, or from each other's, and try no other charge, and r²SCAN+rVV10 takes HSE06's band edges.", "formation_energy_from_the_elements_in_mid_gap": {"about": "The guest comes from its element at 0 K, and any atom that it replaces returns to its own, so no compound limits their chemical potentials. The Fermi level is in the middle of HSE06's gap, and each method has its own lowest charge there. The elements have r²SCAN's structures and magnetic orders in each method, but for weak moments and moves worth under 0.05 eV, and any change that r²SCAN found in a larger supercell is added in each. Unless it's noted otherwise, the r²SCAN and rev-vdW-DF2 values are VASP's, shifted by our DFT code's difference from it on single points in r²SCAN. The HSE06 value comes from the same code and supercells as its levels, with no dispersion forces. The rev-vdW-DF2 value comes from single points in VASP on r²SCAN's structures and spins, at each charge within 0.5 eV of the lowest in r²SCAN. HSE06's and rev-vdW-DF2's formation energies haven't been checked against measurements.", "r²SCAN+rVV10": {"program": "VASP, shifted towards our DFT code", "charge": 0, "energy_eV": 3.14}, "HSE06": {"program": "our DFT code", "charge": 0, "energy_eV": 3.42, "by_charge_with_fermi_level_at_valence_band_top_eV": {"0": 3.42}}, "rev-vdW-DF2": {"program": "VASP, shifted towards our DFT code", "charge": 0, "energy_eV": 3.31}, "agreement": {"on_the_sign": "they agree", "spread_eV": 0.28, "spread_as_percent_of_the_mean_size": 9}}, "explaining_quantities": {"about": "These are for the first supercell, and the charges that came out stable, except those whose energy is only an estimate. Each functional relaxes from the last one's structure, and stops once it's predicted to gain under 8 meV more (16 in r²SCAN, after its first step), so distances may be a few hundredths of an Å off its own minimum, or still the last one's. One k-point can split bonds that should be equal, by as much as 6% for a soft centre in a narrow gap, and so a splitting of that size doesn't show a real distortion. A guest's move off its site may be false too. Orbitals are Kohn–Sham ones at the supercell's one k-point, which misses the band edges, and count from that functional's own valence-band top with no correction for the cell's charge, so they aren't transition levels. The nearest atoms needn't all be bonded.", "host_band_edges_on_r²SCAN+rVV10's_structure_with_the_mean_potentials_aligned": {"r²SCAN+rVV10": {"valence_band_top_eV": 0.0, "conduction_band_bottom_eV": 0.6}, "HSE06": {"valence_band_top_eV": -0.15, "conduction_band_bottom_eV": 0.66}}, "host_static_permittivity_in_r²SCAN_principal_values": [217.1, 217.1, 217.1], "r²SCAN+rVV10": {"moments_and_shares": "within VASP's atomic spheres", "by_charge": {"0": {"nearest_atoms_Å": {"Pb": [2.91, 2.91, 2.92, 2.92], "S": [2.95, 2.95, 2.97, 2.97]}, "largest_move_of_a_host_atom_Å": 0.39, "the_cell's_moment_μB": 0, "highest_filled_orbital": {"eV": -0.35, "percent_on_the_guest": 0}, "lowest_empty_orbital": {"eV": 0.97, "percent_on_the_guest": 0}}}}, "HSE06": {"moments_and_shares": "Hirshfeld's and Voronoi's, in our DFT code", "by_charge": {"0": {"nearest_atoms_Å": {"Pb": [2.93, 2.93, 2.94, 2.94], "S": [2.95, 2.96, 2.98, 2.98]}, "largest_move_of_a_host_atom_Å": 0.4, "the_cell's_moment_μB": 0, "highest_filled_orbital": {"eV": -0.4, "percent_on_the_guest": 0}, "lowest_empty_orbital": {"eV": 1.21, "percent_on_the_guest": 0}}}}, "DD-RSH-CAM": {"moments_and_shares": "Hirshfeld's and Voronoi's, in our DFT code", "by_charge": {"0": {"nearest_atoms_Å": {"Pb": [2.93, 2.93, 2.93, 2.94], "S": [2.95, 2.95, 2.97, 2.97]}, "largest_move_of_a_host_atom_Å": 0.39, "the_cell's_moment_μB": 0, "highest_filled_orbital": {"eV": -0.43, "percent_on_the_guest": 0}, "lowest_empty_orbital": {"eV": 1.01, "percent_on_the_guest": 0}}}}}, "structure": {"host": {"relaxed_in": "r²SCAN+rVV10", "relaxed_by": "our DFT code", "cell": {"a": 5.942}, "sites": [["Pb", "4a", 0, 0, 0], ["S", "4b", 0.5, 0.5, 0.5]], "starting_structure": "a measured one from the Crystallography Open Database"}, "defect_in_r²SCAN+rVV10": {"supercell_vectors_Å": [[8.913, 0.0, -8.913], [0.0, 8.913, -8.913], [8.913, 8.913, 0.0]], "the_16_nearest_atoms_from_the_guest_by_charge_Å": {"0": [["Pb", -1.71, -1.63, 1.71], ["Pb", 1.7, -1.63, -1.71], ["Pb", -1.69, 1.66, -1.7], ["Pb", 1.7, 1.66, 1.69], ["S", -1.7, -1.7, -1.71], ["S", 1.71, -1.7, 1.7], ["S", -1.7, 1.73, 1.7], ["S", 1.71, 1.73, -1.7], ["S", -1.51, -4.4, 1.51], ["S", 1.52, -4.4, -1.52], ["S", -1.5, 4.43, -1.51], ["Pb", -1.5, -4.43, -1.51], ["S", 1.51, 4.44, 1.5], ["Pb", -4.44, -1.5, -1.51], ["Pb", 1.51, -4.44, 1.51], ["Pb", -1.51, -1.5, -4.45]]}}}, "notes": {"on all the methods": ["Charges from +2 to −2 were calculated, in a supercell of 54 atoms whose images lie 12.6 Å apart. There, at one mean-value k-point, away from Γ, VASP relaxed 30 defect structures with PBEsol, and then, with r²SCAN+rVV10, the best at each charge that the defect held. A relaxation stops, often at its first step in the second functional, once it is predicted to gain under 4 meV more in the first or 8 meV in the second (16 after its first step), and that gain is counted. One that runs out of steps may have up to 50 meV left. The size correction (after Kumagai and Oba) uses a static permittivity of over 200. Of the structures in PBEsol, 24 began from random places, at a charge of 0. An earlier best structure at each such charge was also relaxed further in PBEsol, towards a tolerance of 0.2 meV. Where PBEsol left other forms near the best there, the lowest few were relaxed in r²SCAN+rVV10 too. That stage found no clearly lower state that is counted. Since the first supercell's size can decide between close structures, one more of them, at a charge of 0, was relaxed in r²SCAN+rVV10 in a larger one too. No clearly lower state came of that.", "Only its likeliest places and some random ones were calculated, so a lower one may have been missed.", "A guest that takes a host atom's site, and leaves that atom between the others, can count as this defect too, but the search often misses such forms. The values aren't compared with those of the two as separate defects, which may cost less.", "Only the nearest neighbours are listed, so longer bonds may be left out.", "Every value leaves out spin–orbit coupling, which in r²SCAN+rVV10 narrows the host's gap by 0.48 eV (82%).", "The host was relaxed with its symmetry kept. On a coarser k-mesh that both codes took, VASP's gap with the supercell's PAW files differs from our DFT code's in HSE06 by +0.011 eV (+1.4%), and in DD-RSH-CAM by +0.051 eV (+8.7%). The conduction-band bottom is set by our DFT code's gap, so depths below it from VASP's cells would change by as much against VASP's own.", "DD-RSH-CAM's share of exact exchange comes from the electronic permittivity in r²SCAN, and wasn't made self-consistent. Fitted to the screening in the random-phase approximation on r²SCAN's bands, its inverse range is 1.22 Å⁻¹.", "Spin–orbit coupling closes the host's gap in r²SCAN, or nearly does, and may invert its bands, so that gap's change may understate how far the edges move.", "The search can still miss a lower structure. In 91 settled defects of a random sample, twelve further random starting structures at each charge that they held lowered the least energy at some Fermi level by over 0.1 eV in 11, in r²SCAN's first supercell. The median of those falls was 0.4 eV (17% of the gap), and the largest 1.9 eV. Counting unstable charges too, 27 of 424 states fell by over 0.1 eV. This record's search had one more round than was tested there, and how often that still misses a structure wasn't measured.", "To scale any error here, 0.1 eV is 12% of this crystal's gap in HSE06. The tests and other runs of ours that the methods' notes cite mostly used earlier builds of the programs."], "on r²SCAN+rVV10": ["Aligned by the mean electrostatic potential, HSE06's valence-band top lies 0.15 eV below r²SCAN+rVV10's, and its conduction-band bottom 0.06 eV above r²SCAN+rVV10's, whose gap is 0.60 eV with the supercell's settings. Unless it is said below, a deep level stays put while those edges move, so its depth changes by that edge's shift.", "With r²SCAN+rVV10, VASP also relaxed the states that are stable or nearly so in a larger supercell, of 128 atoms whose images lie 16.8 Å apart, and corrected them likewise. That changed their energies by 0.00 eV at 0. In that cell they and the perfect crystal were last relaxed with four k-points in place of one, which by itself changed their energies by up to 0.03 eV. The results include those changes, while the structures are the first cell's. Any other charge takes the change of the nearest one that was repeated. Counting from the valence-band top, the first cell alone gave no level in the gap.", "The defect is neutral at every Fermi level, with no level in the gap.", "At a charge of 0, it has 4 Pb at 2.92 Å and 4 S at 2.96 Å.", "The chemical potentials rest on energies at 0 K in r²SCAN+rVV10, by our DFT code, of the elements, the host and any competing phases, each relaxed within its symmetry and searched for lower magnetic states in small cells. Those phases were picked from lists of known and predicted crystals by earlier calculations and learned potentials' estimates, so one may have been missed. Unmeasured cells that seem to be only the host with a little of the guest weren't counted."], "on HSE06": ["Our DFT code then relaxed the perfect cell and one of the defect's structures in HSE06, on the same lattice but without dispersion forces. The perfect cell's atoms hardly moved. The valence-band top is the perfect cell's highest level, moved by HSE06's step from its k-point to the true top, and the gap of 0.8 eV is HSE06's by our DFT code.", "At each structure's end our DFT code searched for a lower electronic state, with the net spin free. The atoms were held in that search, so it can miss a state that is lower only once they have moved. For the states that count it found none more than 0.03 eV lower.", "With r²SCAN+rVV10, VASP also relaxed the states that are stable or nearly so in a larger supercell, of 128 atoms whose images lie 16.8 Å apart, and corrected them likewise. That changed their energies by 0.00 eV at 0. In that cell they and the perfect crystal were last relaxed with four k-points in place of one, which by itself changed their energies by up to 0.03 eV. HSE06 wasn't run in that cell, and its energies at those charges are given the same changes. Any other charge takes the change of the nearest one that was repeated.", "The defect is neutral at every Fermi level, with no level found in the gap. No positive state was found to be stable in the gap. No negative state was found to be stable in the gap.", "Counting from the valence-band top, the study from r²SCAN+rVV10's energies, in the same gap, has no level in the gap.", "At a charge of 0, it has 4 Pb at 2.94 Å and 4 S at 2.97 Å.", "The defect's own relaxation in HSE06 gained 0.02 eV at 0."], "on DD-RSH-CAM": ["Our DFT code then relaxed the perfect cell and one of the defect's structures in DD-RSH-CAM, on the same lattice but without dispersion forces. The perfect cell's atoms hardly moved. The valence-band top is the perfect cell's highest level, moved by DD-RSH-CAM's step from its k-point to the true top, and the gap of 0.6 eV is DD-RSH-CAM's by our DFT code. DD-RSH-CAM's share of exact exchange falls from 100% at short range to 7% at long range, which is the inverse of the crystal's electronic permittivity, and is half way between at 0.4 Å.", "At each structure's end our DFT code searched for a lower electronic state, with the net spin free. The atoms were held in that search, so it can miss a state that is lower only once they have moved. For the states that count it found none more than 0.03 eV lower.", "With r²SCAN+rVV10, VASP also relaxed the states that are stable or nearly so in a larger supercell, of 128 atoms whose images lie 16.8 Å apart, and corrected them likewise. That changed their energies by 0.00 eV at 0. In that cell they and the perfect crystal were last relaxed with four k-points in place of one, which by itself changed their energies by up to 0.03 eV. DD-RSH-CAM wasn't run in that cell, and its energies at those charges are given the same changes. Any other charge takes the change of the nearest one that was repeated.", "The defect is neutral at every Fermi level, with no level found in the gap. No positive state was found to be stable in the gap. No negative state was found to be stable in the gap.", "Counting from the valence-band top, the study from r²SCAN+rVV10's energies, in HSE06's gap of 0.8 eV, has no level in the gap.", "At a charge of 0, it has 4 Pb at 2.93 Å and 4 S at 2.96 Å.", "The defect's own relaxation in DD-RSH-CAM gained 0.01 eV at 0."]}, "run_times": ["HSE06 single point, with a search for lower states, in our DFT code (54 atoms): 217 s on 8 vCPUs (AMD EPYC).", "HSE06 relaxation, with a search for lower states, in our DFT code, 2 runs (54 to 55 atoms): 83 to 715 s each on 8 vCPUs (AMD EPYC, Intel Xeon).", "HSE06 band edges of the host in our DFT code (2 atoms): 6 s on 16 vCPUs (AMD EPYC).", "DD-RSH-CAM single point, with a search for lower states, in our DFT code (54 atoms): 267 s on 8 vCPUs (AMD EPYC).", "DD-RSH-CAM relaxation, with a search for lower states, in our DFT code, 2 runs (54 to 55 atoms): 235 to 1,132 s each on 8 vCPUs (Intel Xeon).", "DD-RSH-CAM band edges of the host in our DFT code (2 atoms): 12 s on 16 vCPUs (Intel Xeon).", "HSE06 single point of a reference in our DFT code (1 atoms): 5 s on 8 vCPUs (AMD EPYC).", "r²SCAN+rVV10 single point, with a search for lower states, in our DFT code, 2 runs (54 to 55 atoms): 29 to 31 s each on 8 vCPUs (AMD EPYC).", "r²SCAN+rVV10 single point of a reference in our DFT code (1 atoms): 7 s on 8 vCPUs (Intel Xeon)."]}